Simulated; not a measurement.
{"formula": "C8H4Cu2IN5", "space_group": "C2/c", "property": "electric field gradients and quadrupole couplings", "method": {"name": "r²SCAN+rVV10", "program": "dft", "known_error": "In our tests on 74 crystals, 83 quadrupole couplings of various elements lay typically 10% from the measured ones, and within 25% four times in five, though small ones can be far off."}, "notes": ["The gradients are for atoms at rest. Vzz is the tensor's principal value of largest size. A coupling is the size of eQVzz/h, for the isotope's tabulated quadrupole moment Q (Stone, IAEA, INDC(NDS)-0833, 2021). A site's number counts its element's sites in the structure's order.", "Spin–orbit coupling is left out, which can move the gradients at and beside I. In our tests it moved some heavy elements' by next to nothing, and Bi's in Bi₂Se₃ by over half.", "Our tests had no ²H, and no ¹⁴N in a molecule. Where water or a CH₃, NH₃ or NH₄ group turns, a measured coupling is an average, and can be far smaller.", "The remaining notes are on the crystal's structure and ground state.", "r²SCAN binds monovalent Cu in halides too weakly against divalent Cu and the metal, by 0.3 to 0.5 eV for each Cu atom in our tests against measurement. So it makes the real CuCl, CuBr and CuI unstable, and halides with less Cu too stable.", "r²SCAN+rVV10 puts Cu's and Ag's filled d levels too high, so such a compound's gap is typically 0.6 to 1.1 eV too narrow, and can close."], "caution": "Some of these results are doubtful; see the notes after them.", "structure": {"cell": {"a": 20.699, "b": 8.647, "c": 11.743, "beta": 110.87}, "sites": [["Cu", "8f", 0.1543, -0.003, 0.2318], ["Cu", "8f", 0.2488, 0.3317, 0.4077], ["C", "8f", 0.0182, 0.1441, 0.5848], ["C", "8f", 0.0405, 0.2411, 0.9595], ["C", "8f", 0.0512, 0.3402, 0.0591], ["C", "8f", 0.0877, 0.2362, 0.8991], ["C", "8f", 0.1092, 0.4343, 0.0958], ["C", "8f", 0.1458, 0.331, 0.937], ["C", "8f", 0.1562, 0.4305, 0.0359], ["C", "8f", 0.1932, 0.3275, 0.8704], ["N", "8f", 0.0656, 0.064, 0.6276], ["N", "8f", 0.1954, 0.2155, 0.7927], ["N", "8f", 0.2307, 0.1075, 0.2045], ["N", "8f", 0.2387, 0.4391, 0.8727], ["N", "8f", 0.2423, 0.2605, 0.7457], ["H", "8f", 0.0145, 0.342, 0.1057], ["H", "8f", 0.0786, 0.1587, 0.823], ["H", "8f", 0.1181, 0.5108, 0.1729], ["H", "8f", 0.2016, 0.504, 0.0661], ["I", "8f", 0.1364, 0.1875, 0.3998]], "relaxed_in": "r²SCAN+rVV10", "starting_structure": "a measured one from the Crystallography Open Database"}, "values": {"sites": {"Cu1": {"Vzz_1e21_V_per_m2": 4.35, "asymmetry": 0.76, "Vzz_axis": "at 68° to its shortest bond (to N)", "isotope": "63Cu", "quadrupole_coupling_size_MHz": 23.1, "highest_NQR_line_MHz": 12.6}, "Cu2": {"Vzz_1e21_V_per_m2": 4.34, "asymmetry": 0.69, "Vzz_axis": "at 77° to its shortest bond (to N)", "isotope": "63Cu", "quadrupole_coupling_size_MHz": 23.1, "highest_NQR_line_MHz": 12.4}, "C1": {"Vzz_1e21_V_per_m2": -3.42, "asymmetry": 0.12}, "C2": {"Vzz_1e21_V_per_m2": -2.0, "asymmetry": 0.09}, "C3": {"Vzz_1e21_V_per_m2": 3.18, "asymmetry": 0.27}, "C4": {"Vzz_1e21_V_per_m2": 3.1, "asymmetry": 0.23}, "C5": {"Vzz_1e21_V_per_m2": 2.93, "asymmetry": 0.05}, "C6": {"Vzz_1e21_V_per_m2": 2.03, "asymmetry": 0.87}, "C7": {"Vzz_1e21_V_per_m2": 3.43, "asymmetry": 0.15}, "C8": {"Vzz_1e21_V_per_m2": -1.64, "asymmetry": 0.43}, "N1": {"Vzz_1e21_V_per_m2": -5.2, "asymmetry": 0.29, "isotope": "14N", "quadrupole_coupling_size_MHz": 2.57, "highest_NQR_line_MHz": 2.11}, "N2": {"Vzz_1e21_V_per_m2": -6.27, "asymmetry": 0.91, "isotope": "14N", "quadrupole_coupling_size_MHz": 3.1, "highest_NQR_line_MHz": 3.03}, "N3": {"Vzz_1e21_V_per_m2": 6.57, "asymmetry": 0.85, "isotope": "14N", "quadrupole_coupling_size_MHz": 3.25, "highest_NQR_line_MHz": 3.13}, "N4": {"Vzz_1e21_V_per_m2": -6.46, "asymmetry": 0.89, "isotope": "14N", "quadrupole_coupling_size_MHz": 3.19, "highest_NQR_line_MHz": 3.1}, "N5": {"Vzz_1e21_V_per_m2": 6.6, "asymmetry": 1.0, "isotope": "14N", "quadrupole_coupling_size_MHz": 3.26, "highest_NQR_line_MHz": 3.26}, "H1": {"Vzz_1e21_V_per_m2": 2.84, "asymmetry": 0.07, "isotope": "2H", "quadrupole_coupling_size_MHz": 0.196, "highest_NQR_line_MHz": 0.15}, "H2": {"Vzz_1e21_V_per_m2": 2.85, "asymmetry": 0.08, "isotope": "2H", "quadrupole_coupling_size_MHz": 0.197, "highest_NQR_line_MHz": 0.151}, "H3": {"Vzz_1e21_V_per_m2": 2.91, "asymmetry": 0.07, "isotope": "2H", "quadrupole_coupling_size_MHz": 0.201, "highest_NQR_line_MHz": 0.154}, "H4": {"Vzz_1e21_V_per_m2": 2.8, "asymmetry": 0.06, "isotope": "2H", "quadrupole_coupling_size_MHz": 0.194, "highest_NQR_line_MHz": 0.148}, "I": {"Vzz_1e21_V_per_m2": 26.3, "asymmetry": 0.68, "isotope": "127I", "quadrupole_coupling_size_MHz": 438, "highest_NQR_line_MHz": 122}}}, "ground_state": {"method": "r²SCAN+rVV10", "program": "dft", "energy_above_hull_meV_per_atom": 275, "magnetic_order": "none"}, "notes_on_the_results": {"notes": ["By Löwdin's projections, Cu1's d orbitals hold 9.70 electrons, and dxy + dx²−y² − (dxz + dyz)/2 − dz² is −0.09, with z along the axis of Vzz; Cu2's d orbitals hold 9.81 electrons, and dxy + dx²−y² − (dxz + dyz)/2 − dz² is 0.00, with z along the axis of Vzz. These counts move charge from anions to cations, so they compare only between sites with like neighbours, and to about 0.03 electron. A positive imbalance makes Vzz more positive, but uneven p orbitals, which aren't counted, often outweigh it.", "Where the asymmetry is near 1, Vzz's sign and axis say little.", "The remaining notes are on the crystal's structure and ground state.", "Its volume ends 5% smaller than in the measured structure from which it began."]}, "run_times": {"this_property": ["r²SCAN+rVV10 single point with electric field gradients (80 atoms, 50 k-points): 61 s on 16 vCPUs (AMD EPYC).", "r²SCAN+rVV10 single point (80 atoms, 50 k-points): 94 s on 16 vCPUs (AMD EPYC).", "Together these used 41 vCPU-minutes."]}}